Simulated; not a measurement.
{"formula": "Sr2SnBiP", "space_group": "P2_1/m", "property": "refractive index and optical absorption", "method": {"name": "r²SCAN+rVV10 by independent particles, moved to HSE06's gap, without excitons, local fields, phonons or spin–orbit coupling", "program": "dft", "known_error": "In our tests on 54 crystals with direct gaps over 1.2 eV, it missed the refractive index measured below the gap by 3% on average, while Abbe numbers were about a quarter too high, and absorption near the edge was often only half the measured."}, "notes": ["If p, d or f levels of Bi form a band edge, spin–orbit coupling mixes them, which can brighten a weak or forbidden transition, though not one that parity forbids, and can shrink the spread between polarisations.", "The onsets share the error of HSE06's gap. In our tests on 56 compounds of Tl, Pb or Bi, HSE06 without spin–orbit coupling missed the measured gap by 0.5 eV on average, and was usually too wide.", "Coordinates of k are in the reciprocal axes of the conventional cell.", "The remaining notes are on the crystal's structure and ground state.", "The ground state's two gaps alone don't show whether spin–orbit coupling has inverted the bands.", "Without spin–orbit coupling, the gap in r²SCAN+rVV10 of a compound of Pb, Bi or Po can be far wider than the real one, as it is in PbTe and Bi₂Te₃.", "With spin–orbit coupling a gap in r²SCAN+rVV10 is usually too narrow, unless the bands are inverted, so it needn't be nearer the real one than the gap without."], "caution": "Some of these results are doubtful; see the notes after them.", "values": {"refractive_index_at_long_wavelengths": 3.4, "electronic_permittivity": 11.6, "refractive_index_at_589_nm": 4.32, "refractive_index_at_589_nm_by_polarisation": {"at 37° from a": 3.5, "along b": 4.69, "at 21° from c": 4.75}, "birefringence_at_long_wavelengths": 0.741, "birefringence_at_589_nm": 1.252, "abbe_number": null, "onset_of_direct_absorption_at_1_per_μm_eV": 1.03, "onset_above_band_gap_eV": 0.43, "onset_of_direct_absorption_at_10_per_μm_eV": 1.69, "direct_absorption_at_589_nm_per_μm": 34, "efficiency_of_an_ideal_solar_cell_0.5_μm_thick_by_direct_absorption_percent": 13.6}, "structure": {"cell": {"a": 7.124, "b": 4.492, "c": 10.996, "beta": 105.62}, "sites": [["Sr", "2e", 0.1285, 0.25, 0.3648], ["Sr", "2e", 0.7746, 0.25, 0.0107], ["Sn", "2e", 0.3424, 0.25, 0.7804], ["Bi", "2e", 0.6381, 0.25, 0.3923], ["P", "2e", 0.0013, 0.25, 0.8238]], "relaxed_in": "r²SCAN+rVV10", "starting_structure": "a calculated one from the Alexandria database"}, "ground_state": {"method": "r²SCAN+rVV10", "program": "dft", "energy_above_hull_meV_per_atom": 54, "magnetic_order": "none"}, "notes_on_the_results": {"notes": ["Every transition is moved up by 0.15 eV, which makes the least direct gap 0.96 eV, as in HSE06. The band gap in HSE06 is 0.59 eV, and without phonons nothing is absorbed between the two.", "The transition across r²SCAN+rVV10's least direct gap, at a point near k = (0.35, 0, −0.05), is weak: its Kane energy 2|p|²/m is 0.55 eV, as a mean over polarisations. The first transition at that point whose mean Kane energy is 1 eV or more lies 0.45 eV higher.", "Some polarisation reaches 1 per μm at 0.97 eV, and at 1.64 eV all of them do, a spread of 0.67 eV. The first polarisation lies nearly perpendicular to the ab plane and the last nearly perpendicular to the bc plane, 76° apart.", "Up to 8 eV, the mean ε₂, smoothed, has a peak of 15 at 2.9 eV.", "Light of 589 nm lies above the direct gap, so the index there is the real part of a complex one, which we haven't tested and which can change fast with the wavelength. The mean index doesn't rise from 656 nm to 486, where it is 4.38 and 3.42, so it has no Abbe number.", "Sunlight (AM1.5G) offers 62.5 mA/cm² above the band gap of 0.59 eV, of which a film 500 nm thick on a mirror, with no reflection at its front, absorbs 46.4 by direct transitions. With only the radiative loss of a perfect absorber with that gap, a film's efficiency would be 13.6%. With so indirect a gap a real film also absorbs with a phonon's help, as silicon does, and could be far more efficient.", "Spin–orbit coupling, which is left out, narrows the least direct gap by 0.17 eV, and may move the onsets by as much. A solar cell's efficiency could be far from this one.", "Spin–orbit coupling may invert these bands, which would make this spectrum's edge false."]}, "run_times": {"this_property": ["HSE06 single point with band energies (10 atoms, 50 k-points, bands at 7 k-points): 37 s on 16 vCPUs (AMD EPYC).", "r²SCAN+rVV10 single point with independent-particle optics, 2 runs (10 atoms, 100 k-points): 40 s (1 k-point for the optics, 37 empty bands) and 13 min (79 empty bands) on 4 vCPUs (AMD EPYC).", "Together these used 65 vCPU-minutes."]}}